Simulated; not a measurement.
{"step": "Ru(C2H5)(CO)2* → Ru(CO)2* + C2H5*", "face": "Ru(0001)", "about": "Part of a network of reactions for the thermal atomic layer deposition of Ru on itself. The slab was cut from the crystal at rev-vdW-DF2's lattice (a = 2.711, c = 4.276 Å), and is 6.4 Å thick, with its lowest 50% of atoms held. In rev-vdW-DF2's tests of this slab with Cl, CO and an adatom, a finer k-mesh than the energies' moved an energy of adsorption by up to 0.01 eV (0.5%), a wider cell (where the site was the same) by 0.01 eV (0.6%), and more held layers by 0.07 eV (3.3%), where the percentages are of those energies' mean size.", "method": "Plane-wave PAW DFT in our DFT code. rev-vdW-DF2 made the structures and vibrations, from starts that learned potentials proposed, and r²SCAN+rVV10, optB88-vdW and RPBE are single points on those structures. optB88-vdW is close kin to rev-vdW-DF2, so their agreement shows little, and RPBE has no dispersion, so it binds large fragments too weakly. A star marks what is adsorbed. Each fragment is alone in its cell on a clean face, where a film that grows is crowded and rough. Energies are electronic, with no zero-point energy unless they say so. The slab is Ru64, with its lowest 32 atoms held, in a cell of 1.02 nm² by 25 Å, with a dipole correction. Its k-mesh is 2×2 shifted for structures and 3×3 shifted for energies, which are extrapolated from a Gaussian smearing of 0.2 eV. Each energy had a search for lower electronic states. rev-vdW-DF2's also tested for a magnet, and the other methods have spin only where it found one. Wavenumbers are with the slab held still, so by the reduced mass the stretch of a bond to one of its atoms is too low, by up to about half where that atom is much the lighter. Reactants and products are each at their lowest found, and apart, from runs that aren't among those timed here. Atoms count as bonded within 1.22 times the sum of their covalent radii plus 0.1 Å, and hollows of different stacking aren't told apart.", "search": "The learned potential PET-MAD began 18 scans and 40 guesses with the bonds half made, and refined the lowest, which it also tried at 24 other places. Another learned potential climbed from 32 copies of the lowest tops. DFT tried 2 of the lowest paths, and a lower one may exist. Moves between sites and conformers are taken to be faster than the step. One calculator jumped between all these structures, which is the likely cause of any warning on its trajectory's energy.", "known_errors": ["Against 15 barriers of small molecules on Ru, Rh, Ir and NiAl, derived from measurements (three are those of functionals that match molecular beams, one of them RPBE), the mean absolute error was 0.41 eV (46% of the mean size) in rev-vdW-DF2, 0.50 (55%) in r²SCAN+rVV10, 0.35 (39%) in optB88-vdW and 0.16 (18%) in RPBE. On average rev-vdW-DF2 put the 7 from the gas 0.56 eV (77%) too low, the 5 splittings on the surface 0.29 eV (31%) too low and the 3 recombinations 0.28 eV (22%) too high. In rev-vdW-DF2, 29 differences between them of over 0.2 eV (0.87 on average) were 58% off, and 86% had the right sign. So rev-vdW-DF2 missed our pass mark (0.2 eV and 25%, with differences under 50% off and 85% right in sign). RPBE met it. Trends between faces are barely tested. No measured case had a halogen, a precursor or a large ligand, or was on Mo or a silicide.", "In all 26 whole reactions that were checked against tabulated enthalpies (of metal halides, carbonyls and RuO₄), all four methods put the way from the gaseous precursor to the film too far uphill, by a mean 1.6 to 1.9 eV a molecule (47% to 57% of the mean size). Their spread doesn't show this error, and how it's shared among the steps is unknown.", "A random 162 steps were searched again on PET-MAD alone, about three times as hard and from another seed. In rev-vdW-DF2 its top was over 0.1 eV lower (about 14% of a typical barrier) in 24, and that much higher in 11. Only 10 of the lower ones were converged saddles that lead to the products, and those were at most 0.5 eV lower.", "As a test of the program alone, VASP made r²SCAN+rVV10 single points on the same structures for 1099 steps of smaller fragments without spin. Its barriers differed from our DFT code's by a mean 0.004 eV (0.6% of their mean size), and by at most 0.03."], "outcome": "The top is a saddle that was converged on DFT's forces, with a negative curvature along its mode. DFT relaxations from its two sides gave the structures before and after it. Those could stop at 0.05 eV/Å, so either may be a shelf and no true minimum. The Ru–C distance is already 2.73 Å in the minimum before this saddle, which is past what counts as a bond. DFT also followed that first stretch, and its top lies 0.05 eV lower in rev-vdW-DF2.", "top_above_the_reactants_eV": {"r²SCAN+rVV10": 0.96, "optB88-vdW": 0.85, "RPBE": 0.99}, "reaction_energy_eV": {"rev-vdW-DF2": -0.02, "r²SCAN+rVV10": -0.12, "optB88-vdW": 0.16, "RPBE": 0.5, "range": "0.62 eV, 310% of their mean size (0.28 eV without RPBE)", "signs": "differ"}, "rates": {"about": "By transition-state theory, at kT/h over the highest in free energy of the top and the two sides, with no tunnelling, diffusion or count of equivalent paths. Where two fragments meet, a constant is per site, and is to be multiplied by both coverages. The adsorbate's atoms vibrate harmonically on a rigid slab, with imaginary modes and those under 50 cm⁻¹ raised to that, which understates the entropy of what is loosely bound.", "°C": [200, 300, 400], "forward": {"rev-vdW-DF2_zero_point_change_to_the_top_eV": -0.06, "rev-vdW-DF2_prefactor_over_the_top_at_300_°C_per_s": "1.9e+13", "log10_rate_constant_per_s": {"rev-vdW-DF2": [4.2, 5.8, 7.0], "r²SCAN+rVV10": [3.6, 5.4, 6.6], "optB88-vdW": [4.7, 6.3, 7.4], "RPBE": [3.3, 5.1, 6.4], "range": [1.4, 1.2, 1.0], "range_without_RPBE": [1.1, 0.9, 0.8]}}, "backward": {"rev-vdW-DF2_zero_point_change_to_the_top_eV": 0.01, "rev-vdW-DF2_prefactor_over_the_top_at_300_°C_per_s": "1.7e+14", "log10_rate_constant_per_s": {"rev-vdW-DF2": [4.2, 6.0, 7.3], "r²SCAN+rVV10": [2.6, 4.7, 6.1], "optB88-vdW": [6.7, 8.1, 9.0], "RPBE": [8.9, 9.9, 10.6], "range": [6.3, 5.2, 4.5], "range_without_RPBE": [4.1, 3.4, 2.9]}}}, "in_rev-vdW-DF2": {"apart": {"Ru(C2H5)(CO)2*": "Ru to 3 Ru; C to 1 Ru (×2)", "Ru(CO)2*": "Ru to 3 Ru; C to 2 Ru; O to 1 Ru; C to 3 Ru", "C2H5*": "C to 3 Ru; H to 1 Ru (×2)"}, "along_the_path": {"before": {"eV_against_the_top_on_the_structures_mesh": -0.13, "parting_Ru1–C2_Å": 2.73, "bonded": "Ru to 3 Ru; C to 1 Ru (×2)"}, "top": {"eV_against_the_top_on_the_structures_mesh": 0.0, "parting_Ru1–C2_Å": 3.46, "bonded": "Ru to 3 Ru; C to 1 Ru (×2)"}, "after": {"eV_against_the_top_on_the_structures_mesh": -0.35, "parting_Ru1–C2_Å": 4.25, "bonded": "Ru to 3 Ru; C to 2 Ru; H to 1 Ru (×2); C to 1 Ru"}}, "at_the_top": {"bonds_to_the_slab_Å": {"Ru1–Ru(s)": [2.45, 2.62, 2.65], "C2–Ru(s)": [2.15], "C9–Ru(s)": [2.03]}, "own_bonds_Å": {"C2–C5": 1.52, "Ru1–C9": 2.0, "C9–O10": 1.19, "Ru1–C11": 1.9, "C11–O12": 1.16}, "bader_charge_e": -0.48, "bader_charges_e": {"Ru1": 0.34, "C2": -0.19, "C5": 0.01, "C9": 0.71, "O10": -1.1, "C11": 0.88, "O12": -1.1}, "work_function_eV": {"clean": 5.3, "with_it": 5.24}, "d_band_centre_of_the_bonded_atoms_when_clean_eV": -1.46, "largest_move_of_a_slab_atom_Å": 0.11, "wavenumbers_cm-1": "68i 34 37 52 79 89 98 107 160 202 212 314 353 370 379 402 425 434 447 506 822 904 980 1078 1150 1310 1342 1365 1442 1745 1945 2548 2749 2880 2902 2960", "structure_Å": "Ru1 0.00 0.00 2.01; C2 -0.21 -3.45 2.15; H3 -0.25 -2.46 2.66; H4 -1.17 -3.95 2.40; C5 0.97 -4.26 2.66; H6 1.92 -3.70 2.63; H7 1.13 -5.24 2.10; H8 0.82 -4.62 3.70; C9 -0.24 1.99 2.11; O10 -0.43 2.76 2.99; C11 1.36 -0.13 3.33; O12 2.26 -0.19 4.06; Ru(s) -1.58 -0.63 0.02; Ru(s) 1.29 -0.62 0.02; Ru(s) -0.13 1.81 0.09; Ru(s) -0.13 -2.98 0.06"}}, "notes_on_the_results": {"doubts": ["Ru(CO)2* has a ligand that touches its Ru only by another atom than the usual C, which is 2.55 Å away."]}, "run_times": ["a search for a fragment's poses with the learned potential PET-MAD (76 atoms): 333 s on 16 vCPUs (AMD EPYC).", "a search for a step's saddles with the learned potential PET-MAD, 2 runs (76 atoms): 949 to 1,328 s each on 16 vCPUs (AMD EPYC).", "rev-vdW-DF2 search for a saddle and its ends in our DFT code, with the learned potential PET-MAD choosing the steps, 3 runs (76 atoms): 261 to 2,244 s each on 16 vCPUs (AMD EPYC).", "rev-vdW-DF2 relaxation of a slab in our DFT code (64 atoms): 29 s on 16 vCPUs (AMD EPYC).", "rev-vdW-DF2 single point on a slab in our DFT code, with a search for lower electronic states, 3 runs (64 to 76 atoms): 18 to 319 s each on 16 vCPUs (AMD EPYC).", "r²SCAN+rVV10 single point on a slab in our DFT code, with a search for lower electronic states, 2 runs (64 to 76 atoms): 115 to 151 s each on 16 vCPUs (AMD EPYC).", "optB88-vdW single point on a slab in our DFT code, with a search for lower electronic states, 2 runs (64 to 76 atoms): 35 to 49 s each on 16 vCPUs (AMD EPYC).", "RPBE single point on a slab in our DFT code, with a search for lower electronic states, 2 runs (64 to 76 atoms): 31 to 33 s each on 16 vCPUs (AMD EPYC).", "searches for saddles and their ends with a learned potential, and not DFT (76 atoms): 28 s on one shared H100.", "rev-vdW-DF2 force constants of an adsorbate by finite differences in our DFT code, 2 runs (76 atoms): 484 to 525 s each on 16 vCPUs (AMD EPYC)."]}